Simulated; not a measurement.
{"formula": "CaYMg17", "space_group": "R3m", "property": "Bader charges", "method": {"name": "r²SCAN, with Bader's analysis of the density", "program": "our DFT code", "known_error": "In our tests on over 100 crystals, our DFT code's and VASP's mean charges of an element differed by 0.01 e in the median, and by about 0.3 e at most, in perchlorates, where our DFT code's match a calculation with all the electrons."}, "notes": ["Sites are numbered by element in the order of the structure's list, and are given only where an element's atoms differ by 0.05 e or more.", "A Bader charge is not an oxidation state: in a salt it's usually smaller, and in an alloy it also counts how the atoms share the space.", "Our own script averages the atoms' charges, and gives any maximum of the density on a bond between two like atoms of a non-metal or metalloid to those atoms.", "Electrons between the atoms, as in an electride, count as an atom's unless the density has a maximum there."], "structure": {"cell": {"a": 10.276, "c": 15.201}, "sites": [["Ca", "3a", 0, 0, 0.0005], ["Y", "3a", 0, 0, 0.334], ["Mg", "3a", 0, 0, 0.5645], ["Mg", "3a", 0, 0, 0.7635], ["Mg", "9b", 0.1655, 0.8345, 0.1507], ["Mg", "9b", 0.1656, 0.8344, 0.4972], ["Mg", "9b", 0.1719, 0.8281, 0.846], ["Mg", "18c", 0.0315, 0.3633, 0.3314]], "relaxed_in": "r²SCAN", "starting_structure": "a calculated one from the Alexandria database"}, "values": {"mean_charges_e": {"Ca": 1.33, "Y": 1.33, "Mg": 0.6}, "charges_of_unlike_sites_e": {"Mg1": 0.35, "Mg2": 0.32, "Mg3": 0.77, "Mg4": 0.36, "Mg5": 0.69, "Mg6": 0.67}, "mean_basin_volumes_Å3": {"Ca": 18.2, "Y": 24.2, "Mg": 17.2}, "electrons_outside_the_atoms_per_formula_unit": 12.82}, "ground_state": {"method": "r²SCAN", "program": "our DFT code", "energy_above_hull_meV_per_atom": 14, "magnetic_order": "none"}, "notes_on_the_results": {"notes": ["The density has maxima away from the nuclei, whose 12.82 electrons per formula unit belong to no atom.", "The basins leave out 28% of the cell, where the density is under 0.001 electrons per bohr³ or belongs to no atom."]}, "run_times": {"this_property": ["Our DFT code, r²SCAN single point with Bader charges (19 atoms, 200 k-points): 56 s on 16 vCPUs (AMD EPYC)."]}}